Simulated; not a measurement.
{"property": "XPS core-level shifts at a defect", "host": "monoclinic HfO₂", "formula": "HfO2", "space_group": "P2_1/c", "defect": "S on a site of O next to an interstitial F", "symbol": "S_O–F_i(+1)", "charge": 1, "series": ["Core-level shifts of F in monoclinic HfO₂", "Core-level shifts of S in monoclinic HfO₂", "Core-level shifts of the host's atoms around a guest on a site of O next to an interstitial F in monoclinic HfO₂"], "method": "Every value is calculated by DFT, and not measured, in the plane-wave PAW program VASP 6.6.1. The cell has 144 sites, on a lattice from r²SCAN in our DFT code, with one mean-value k-point, a cutoff of 410 eV and the PAW files F, Hf_sv_GW, O and S_GW. The start is the lowest state of this charge in an earlier search of many sites, shapes and spins, in r²SCAN and HSE06. Its relaxation is in the meta-GGA r²SCAN, as a closed shell. That state's bonds, charges and core levels are used to choose at most three atoms, within 5.5 Å of the defect. On that structure, r²SCAN, the screened hybrid HSE06 and the GGA PBEsol give each one's binding energy as the difference of two total energies (ΔSCF), without and with a whole core hole. Its electron leaves the cell, the valence electrons relax, and the atoms and the other core electrons are held. The hole has no spin, and there is no spin–orbit coupling. Such an energy holds a constant of the PAW file, so only its shift is given, from a reference in the same supercell. Our own code aligns each cell with the perfect one by its far atoms' core levels, and takes out the potential of a charged defect's images, as Kumagai and Oba's point charges (Phys. Rev. B 89, 195205) in the crystal's calculated static permittivity. Bader charges are from critic2, with the smooth valence density summed in the whole density's basins, so they can differ from all-electron ones. The warm-ups start from neutral atoms' density, which in a charged cell draws a harmless warning from VASP's mixer (BRMIX).", "definitions": "A positive shift is to a higher binding energy. It's that between two peaks of one sample, with one Fermi level, in the limit of few defects. A defect that moves the Fermi level also moves all the peaks together, which isn't counted. A charged defect's own potential is counted, with no screening by free carriers or by a nearby defect of the other sign. The initial-state part is from the Kohn–Sham core level in the ground state, and the screening part is the rest, which is negative where the electrons screen the hole better than at the reference. The final state is the one that an SCF with a closed shell reached, and there are no satellites, widths or intensities. Few atoms lie beside a dilute defect, so a shift doesn't show that its peak could be seen. A small v is a vacancy.", "lab_check": "This method missed its lab check, whose mark was a mean miss of 25%. On 36 shifts of a host's atom with one or two known bonds changed, r²SCAN's mean miss was 0.63 eV, or 56% of the measured shifts' mean size (59% in HSE06 and 52% in PBEsol). Of the 34 that were measured at 0.3 eV or more, it gave 33 the right sign and 1 almost no shift, but it gave the smaller shift of Si–H in silicon the wrong sign. All are lines of O, C, Si, Ge or As, so no metal's line was checked, and none was measured at a lone defect in a bulk crystal. They are of the same bond at a surface, at an interface or in a film, where its strain, screening and charge differ. Our shift was too large in 13 of the 14 where our defect was charged (mostly O–H), and too small in 15 of the 22 where it was neutral. On 6 shifts between two forms of a guest, mostly in heavily doped or implanted samples, r²SCAN's mean miss was 2.55 eV (89%), with every sign right. Most of that miss is from two shifts in SiO₂ between forms of opposite charge, which it made about 2.5 times too large.", "known_error": "In our tests in r²SCAN, a cell about twice as large moved 35 shifts at 16 charged defects by a mean 0.02 eV (1.5% of their mean size) and at most 0.08, and 12 shifts at 6 neutral ones by a mean 0.04 eV (6%) and at most 0.15, at a deep defect in silicon. A cutoff of 600 eV with harder PAW files for the light elements moved 20 shifts by a mean 0.01 eV (0.7%). Like atoms' core levels in the perfect cells differ by up to 0.04 eV, and mostly by under 0.01, so a shift of under 0.1 eV means little. Searching 61 defects again, with three times the random moves, found a lower state at 7 of their 183 stable charges (4%).", "notes": ["A list of an atom's neighbours stops at twelve or fourteen, and may skip mere contacts, so more atoms can lie within its range of lengths.", "In our tests on a few gas molecules, the frozen core of this PAW file for S made S 2p shifts about 6% larger than all-electron ΔSCF's in PySCF.", "In our tests on a few gas molecules, this PAW file for Hf, with its frozen core, made Hf 4f shifts from the HfO₂ molecule's line about 0.3 eV (19%) larger than all-electron ΔSCF's in PySCF."], "lines": [{"line": "F 1s", "atom": "F1", "which": "the defect's own F", "neighbours_in_r²SCAN": "3 Hf at 2.16 to 2.44 Å, 5 O at 2.36 to 2.75 Å and 1 S at 2.58 Å", "Bader_charge_in_r²SCAN_e": -0.81, "against": "the line of F_O(+1) in the same crystal", "shift_eV": {"r²SCAN": -1.34, "HSE06": -1.36, "PBEsol": -1.28}, "agreement_between_methods": "The three methods agree on the sign. They span 0.08 eV, or 6% of their mean size.", "parts_in_r²SCAN_eV": {"initial_state": -1.05, "screening": -0.29}, "alignment_and_images_included_in_r²SCAN_eV": 0.13, "reference_sites_in_r²SCAN": [{"neighbours": "3 Hf at 2.15 to 2.28 Å and 6 O at 2.48 to 2.77 Å", "Bader_charge_e": -0.79}]}, {"line": "S 2p", "atom": "S2", "which": "the defect's own S", "neighbours_in_r²SCAN": "1 O at 1.72 Å and 5 Hf at 2.39 to 3.10 Å", "Bader_charge_in_r²SCAN_e": -0.08, "against": "the line of S_O(0) in the same crystal", "shift_eV": {"r²SCAN": 2.27, "HSE06": 2.38, "PBEsol": 2.15}, "agreement_between_methods": "The three methods agree on the sign. They span 0.23 eV, or 10% of their mean size.", "parts_in_r²SCAN_eV": {"initial_state": 2.22, "screening": 0.05}, "alignment_and_images_included_in_r²SCAN_eV": 0.24, "reference_sites_in_r²SCAN": [{"neighbours": "5 Hf at 2.37 to 3.18 Å and 8 O at 2.68 to 3.00 Å", "Bader_charge_e": -1.11}]}, {"line": "Hf 4f", "atom": "Hf4", "which": "the Hf whose bonds the defect changes most, or one of several such, which is on or near a site of its own, 2.2 Å from the nearest part of the defect", "neighbours_in_r²SCAN": "6 O at 2.07 to 2.23 Å, 1 F at 2.16 Å and 1 S at 2.93 Å", "Bader_charge_in_r²SCAN_e": 2.66, "against": "the line of Hf in the perfect crystal", "shift_eV": {"r²SCAN": 0.4, "HSE06": 0.43, "PBEsol": 0.36}, "agreement_between_methods": "The three methods agree on the sign. They span 0.07 eV, or 18% of their mean size.", "parts_in_r²SCAN_eV": {"initial_state": 0.49, "screening": -0.09}, "alignment_and_images_included_in_r²SCAN_eV": 0.31, "reference_sites_in_r²SCAN": [{"neighbours": "7 O at 2.04 to 2.25 Å", "Bader_charge_e": 2.65}]}], "structure_in_r²SCAN": {"shape": "One F lies 0.99 Å from a 3-fold site of O, with 3 Hf at 2.16 to 2.44 Å, 5 O at 2.36 to 2.75 Å and 1 S at 2.58 Å. One S lies between the sites, with 1 O at 1.72 Å and 4 Hf at 2.39 to 3.10 Å. Those two atoms are 2.58 Å apart. The site of O that holds F is of kind 2 of 2, which has 3 Hf at 2.04 to 2.14 Å in the perfect crystal.", "largest_force_eV_per_Å": 0.03, "triplet_above_the_closed_shell_at_this_structure_and_k_point_eV": 3.05, "nearest_and_most_shifted_atoms": {"columns": "atom, x, y and z (Å from the defect's middle), Bader charge (e), and initial-state shift (eV; F 1s, Hf 4f, O 1s and S 2p) from its own site in the perfect crystal, or for one of the defect's own atoms from its reference", "rows": ["F1 0.247 -0.903 -0.889 -0.81 -1.05", "S2 -0.246 0.903 0.890 -0.08 +2.22", "O3 0.258 2.505 0.500 -1.21 +1.88", "Hf4 -1.364 -1.735 0.293 +2.66 +0.49", "O5 -0.581 -1.034 2.121 -1.26 +0.49", "O6 0.343 -0.845 -3.249 -1.27 +0.09", "Hf7 1.837 0.838 -0.270 +2.55 +0.35", "Hf8 -0.894 0.539 -2.426 +2.65 +0.54", "O9 0.329 -2.869 0.637 -1.28 +0.06", "Hf10 -1.742 0.601 2.896 +2.62 +0.25", "O11 2.757 -0.588 -1.446 -1.32 +0.43", "O12 -2.318 -0.571 -1.348 -1.36 +0.44", "O13 -2.504 2.109 1.491 -1.34 +0.09", "O14 -0.142 1.859 3.350 -1.28 +0.11", "O15 0.827 1.556 -1.965 -1.30 +0.48", "Hf16 1.968 -2.050 -2.820 +2.67 +0.28", "Hf17 1.133 3.181 2.474 +2.66 +0.42"]}, "references": {"F_O(+1)": "One F lies on a 3-fold site of O, with 3 Hf at 2.15 to 2.28 Å and 6 O at 2.48 to 2.77 Å. The site of O that holds F is of kind 2 of 2, which has 3 Hf at 2.04 to 2.14 Å in the perfect crystal.", "S_O(0)": "One S lies 0.70 Å from a 3-fold site of O, with 4 Hf at 2.37 to 3.05 Å and 8 O at 2.68 to 3.00 Å. The site of O that holds S is of kind 2 of 2, which has 3 Hf at 2.04 to 2.14 Å in the perfect crystal."}, "primitive_cell_Å": ["5.1136 0.0000 -0.0068", "0.0000 5.1816 0.0000", "-0.8647 0.0000 5.2237"], "supercell_matrix": [[-1, 2, -1], [1, 2, 1], [2, -1, -1]], "nearest_image_Å": 12.4}, "run_times": ["r²SCAN relaxation in VASP, with core levels and a triplet's single point, 2 runs (144 to 145 atoms): 564 to 968 s each on 16 vCPUs (AMD EPYC).", "r²SCAN relaxation of the perfect cell in VASP, with core levels and Bader charges (144 atoms): 341 s on 16 vCPUs (AMD EPYC).", "r²SCAN relaxation in VASP, with core levels, a triplet's single point and Bader charges (144 atoms): 707 s on 16 vCPUs (AMD EPYC).", "r²SCAN single point in VASP, and its Bader charges in critic2, 4 runs (144 to 145 atoms): 274 to 348 s each on 16 vCPUs (AMD EPYC, Intel Xeon).", "r²SCAN single points without a core hole and with each, in VASP, from a semilocal warm-up, 5 runs (144 to 145 atoms): 305 to 1,451 s each on 16 vCPUs (AMD EPYC, Intel Xeon).", "HSE06 single point without a core hole, in VASP, from a semilocal warm-up, 4 runs (144 to 145 atoms): 1,096 to 1,950 s each on 16 vCPUs (AMD EPYC, Intel Xeon).", "HSE06 single point with a core hole, in VASP, from a semilocal warm-up, 8 runs (144 to 145 atoms): 1,254 to 2,222 s each on 16 vCPUs (AMD EPYC, Intel Xeon).", "PBEsol single points without a core hole and with each, in VASP, from a semilocal warm-up, 5 runs (144 to 145 atoms): 185 to 930 s each on 16 vCPUs (AMD EPYC).", "PBEsol single point without a core hole, in VASP, from a semilocal warm-up (144 atoms): 222 s on 16 vCPUs (AMD EPYC)."]}